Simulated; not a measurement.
{"formula": "SrMg2Ga2N4", "space_group": "Cm", "property": "lattice thermal conductivity", "of": {"temperature_K": 600}, "method": {"name": "the phonons' Boltzmann equation with three-phonon, four-phonon and isotope scattering, and wave-like tunnelling between branches, on forces from r²SCAN", "program": "The DFT code, phono3py 4.13 and FourPhonon 1.3, with our own scripts for the force constants", "known_error": "In our test of r²SCAN near 300 K on 44 crystals that are bonded in three dimensions, it lay typically 13% above single crystals' measured values and 50% above polycrystals', and one in ten was off by a factor of 2."}, "notes": ["The crystal is taken as perfectly ordered, and any mixing of its elements on one kind of site, as in a solid solution, would usually lower the conductivity, and greatly if their masses differ widely.", "The conductivity is a mean over directions, for the perfect lattice as it is at 0 K, whether or not that survives to this temperature.", "The force constants were fitted to the forces in 158 randomly displaced supercells, with Born charges found by perturbation theory with r²SCAN.", "The strongest bonds set the cubic forces' share, which says little of a loosely held atom.", "The carriers' medians are weighted by the heat that each mode carries, and that of the free path needn't be the product of the other two. These medians follow whichever modes still carry the heat, so more scattering can raise them.", "Branches are counted from the lowest at each wavevector.", "The phonons' mesh has 1,050 wavevectors, and a listed mode's share of the heat is that of all its equivalent wavevectors together. The modes nearest Γ also stand for the longer waves that the mesh misses, so their shares, and those of the lowest frequencies, depend on the mesh.", "Tunnelling between branches is in the conductivity, and is left out of the shares of the heat and of the medians.", "An element's sites are numbered in the order in which the structure lists them.", "Wavevectors q are in the reciprocal axes of the conventional cell.", "The remaining notes are on the crystal's structure and ground state.", "The gap in r²SCAN is typically 20 to 30% too narrow, by our tests."], "values": {"conductivity_W_per_m_K": 4.3, "conductivity_by_axis_W_per_m_K": {"a": 3.4, "b": 6.2, "c": 3.3}, "principal_conductivities_W_per_m_K": [3.1, 3.4, 6.2], "isotopically_pure_conductivity_W_per_m_K": 4.3, "conductivity_in_100_nm_grains_W_per_m_K": 3.3, "conductivity_by_axis_within_one_100_nm_grain_W_per_m_K": {"a": 2.5, "b": 5.0, "c": 2.3}, "frequency_below_which_heat_is_carried_in_100_nm_grains_cm-1": {"50%": 98, "90%": 315}, "percent_of_heat_by_the_lowest_three_branches_in_100_nm_grains": 57, "lattice_thermal_diffusivity_mm2_per_s": 1.4, "isochoric_heat_capacity_MJ_per_m3_K": 2.99, "heat_carriers": {"median_free_path_nm": 17, "median_speed_km_per_s": 3.3, "median_lifetime_ps": 5.0, "percent_of_heat_capacity_that_carries_half_the_heat": 0.77}, "frequency_below_which_heat_is_carried_cm-1": {"50%": 74, "90%": 292}, "percent_of_heat_by_frequency_cm-1": {"0 to 50": 30, "50 to 100": 33, "100 to 150": 12, "150 to 200": 9, "200 to 250": 2, "250 to 300": 4, "300 to 350": 3, "350 to 400": 1, "over 400": 4}, "percent_of_heat_by_branch": {"1": 19, "2": 26, "3": 23, "4": 4, "5": 4, "6": 5, "7 to 27": 20}, "modes_that_carry_the_most_heat": [{"branch": 3, "at": "q = (0, 1/15, 0)", "equivalent_wavevectors": 2, "frequency_cm-1": 49, "speed_km_per_s": 7.1, "lifetime_ps": 25, "percent_of_heat": 4.1}, {"branch": 3, "at": "q = (1/5, 0, −1/7)", "equivalent_wavevectors": 2, "frequency_cm-1": 43, "speed_km_per_s": 6.9, "lifetime_ps": 27, "percent_of_heat": 3.6}, {"branch": 3, "at": "q = (1/5, 1/15, −1/7)", "equivalent_wavevectors": 4, "frequency_cm-1": 62, "speed_km_per_s": 6.3, "lifetime_ps": 12, "percent_of_heat": 2.5}, {"branch": 2, "at": "q = (1/5, 1/15, −1/7)", "equivalent_wavevectors": 4, "frequency_cm-1": 40, "speed_km_per_s": 4.1, "lifetime_ps": 26, "percent_of_heat": 2.3}, {"branch": 2, "at": "q = (1/5, 0, −1/7)", "equivalent_wavevectors": 2, "frequency_cm-1": 24, "speed_km_per_s": 3.7, "lifetime_ps": 52, "percent_of_heat": 2.0}, {"branch": 3, "at": "q = (1/5, 0, 0)", "equivalent_wavevectors": 2, "frequency_cm-1": 56, "speed_km_per_s": 6.7, "lifetime_ps": 12, "percent_of_heat": 1.9}, {"branch": 2, "at": "q = (1/5, 1/15, 0)", "equivalent_wavevectors": 4, "frequency_cm-1": 44, "speed_km_per_s": 4.0, "lifetime_ps": 18, "percent_of_heat": 1.7}, {"branch": 1, "at": "q = (0, 1/15, 1/7)", "equivalent_wavevectors": 4, "frequency_cm-1": 41, "speed_km_per_s": 3.9, "lifetime_ps": 18, "percent_of_heat": 1.5}], "heat_capacity_weighted_anharmonic_linewidth_percent_of_frequency": 2.8, "cubic_forces_at_classical_thermal_displacements_percent_of_harmonic": 22, "four_phonon_percent_of_heat_carrying_phonons_scattering": 12, "tunnelling_percent_of_conductivity": 8}, "structure": {"cell": {"a": 11.745, "b": 3.339, "c": 8.31, "beta": 134.86}, "sites": [["Sr", "2a", 0, 0, 0], ["Mg", "2a", 0.1823, 0, 0.5488], ["Mg", "2a", 0.6424, 0, 0.8178], ["Ga", "2a", 0.3727, 0, 0.1779], ["Ga", "2a", 0.8181, 0, 0.4563], ["N", "2a", 0.2605, 0, 0.8577], ["N", "2a", 0.4048, 0, 0.6373], ["N", "2a", 0.5976, 0, 0.3474], ["N", "2a", 0.785, 0, 0.1925]], "relaxed_in": "r²SCAN", "starting_structure": "a calculated one from the Materials Project"}, "ground_state": {"method": "r²SCAN", "program": "dft", "energy_above_hull_meV_per_atom": 0, "magnetic_order": "none"}, "notes_on_the_results": {"notes": ["The direction of the lowest principal value lies 3° from the normal to a and b.", "The conductivity would be 14% higher without four-phonon scattering, and 1% lower in the relaxation-time approximation.", "Our own correction for the longest sound waves, which phono3py's mesh samples poorly, gives 13% of the conductivity.", "The grains' walls are taken to scatter every phonon. The conductivity in grains includes 0.36 W/(m K) of tunnelling, which was calculated again with the walls' scattering added to the modes' widths. The values by axis within one grain include tunnelling.", "Tunnelling isn't calculated again for the mean values without four-phonon scattering and with one isotope of each element, but is held at 0.35 W/(m K).", "By the fitted force constants, the lowest optical mode at Γ is 89 cm⁻¹, moving the atoms mostly along b, with 73% of its kinetic energy on Sr and 17% on Ga (10% on Ga2); and the lowest mode of the waves that double the cell, at q = (0, 0, 1/2), is 68 cm⁻¹, moving the atoms mostly along b, with 88% of its kinetic energy on Sr. A mode can be low because its atoms are heavy, so these shares needn't show which atom is held most loosely.", "A separate calculation of its harmonic spectrum, by frozen waves, found no imaginary mode at its own wavevectors."]}, "run_times": {"this_property": ["Drawing of randomly displaced supercells: 2 s on 4 vCPUs (AMD EPYC).", "r²SCAN single point, 160 runs: from 7 s (27 atoms, 2×2×2 k-mesh) to 25 s (45 atoms, 2×2×2 k-mesh) on 4 vCPUs (AMD EPYC), summing to 39 min.", "r²SCAN single point, 2 runs (45 atoms, 12 k-points): 11 s each on 16 vCPUs (AMD EPYC).", "r²SCAN DFPT permittivity and Born charges with their ground state (9 atoms, 144 k-points, further k-points of its own for the field's response): 17 s on 16 vCPUs (AMD EPYC).", "phono3py and FourPhonon, phonon Boltzmann transport with three-phonon scattering and randomly sampled four-phonon processes, after a fit of force constants to given forces (9 atoms, 1,050 three-phonon q-points): 5.9 min on 16 vCPUs (AMD EPYC).", "Together these used 4.4 vCPU-hours."]}}